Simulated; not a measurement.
{"formula": "Mg2Ir5GaB2", "space_group": "P4/mbm", "property": "surface energy and work function", "of": {"face": "(1 1 0)", "termination": "half a plane of Ga, with MgIr2 at 0.96 Å beneath it as cut"}, "method": {"name": "r²SCAN on a slab", "program": "dft", "known_error": "In our r²SCAN tests, work functions were 0.2 eV too low on average and up to 0.7 (37 faces of 16 crystals), and five elements' mean surface energies within 21% of measurement; compounds' are untested."}, "notes": ["The surface stress is rough: in our test on one face of a metal, it went from 0.8 to 1.9 N/m with the mesh and the thickness.", "The cut leaves half of one plane on each side, and a face that ends in a whole plane can have very different values.", "The slab is bare and stoichiometric. A learned potential (PET-OMat) chose its cut and starting positions, from which r²SCAN relaxed it. A reconstruction may have been missed, and no other thickness was tried.", "The values leave out spin–orbit coupling."], "caution": "Some of these results are doubtful; see the notes after them.", "values": {"surface_energy_J_per_m2": 1.95, "work_function_eV": 4.46, "tensile_surface_stress_averaged_over_directions_N_per_m": 2.7, "outer_atoms_move_out_from_slab_middle_A": {"Ga": -0.14}}, "structure": {"cell": {"a": 9.399, "c": 2.926}, "sites": [["Mg", "4g", 0.1762, 0.6762, 0], ["Ir", "2c", 0, 0.5, 0.5], ["Ir", "8j", 0.0717, 0.2147, 0.5], ["Ga", "2a", 0, 0, 0], ["B", "4g", 0.3742, 0.8742, 0]], "relaxed_in": "r²SCAN", "starting_structure": "a calculated one from the Materials Project", "slab": {"atoms": 80, "thickness_A": 13.3, "surface_cell": {"a": 5.85, "b": 13.29, "gamma": 90.0}}}, "ground_state": {"method": "r²SCAN", "program": "dft", "energy_above_hull_meV_per_atom": 0, "magnetic_order": "none"}, "notes_on_the_results": {"notes": ["The final run, on a finer mesh than the relaxation's, leaves forces of up to 0.11 eV/Å, so the moves are rough.", "The cut breaks 20.6 Ir–Ga (2.58 Å), 20.6 Mg–Ir (2.81 Å), 10.3 Ir–Ir (3.01 Å), 5.1 Ga–Ga (2.93 Å) and 5.1 Mg–B (2.63 Å) bonds per nm², for the two new faces together.", "Another cut of this face gives 2.09 J/m², as the mean of its two sides."]}, "run_times": {"this_property": ["The learned potential PET-OMat, first guess at the structure, which DFT may not use (20 atoms): 9 s on 4 vCPUs (AMD EPYC).", "The learned potential PET-OMat, screening and relaxations of candidate slabs, 3 runs (at most 112 atoms): from 38 s (1 face) to 3.7 min (9 faces) on 16 vCPUs (AMD EPYC), summing to 5.8 min.", "r²SCAN relaxation in a fixed cell, 5 runs (cell with vacuum): from 53 s (40 atoms, 39 k-points, 5 steps) to 4.0 min (60 atoms, 26 k-points, 7 steps) on 16 vCPUs, summing to 9.3 min.", "r²SCAN relaxation in a fixed cell (60 atoms, 26 k-points, cell with vacuum, 5 steps): 8 s on one H100 GPU.", "r²SCAN single point, 5 runs: from 36 s (20 atoms, 950 k-points) to 4.4 min (60 atoms, 57 k-points, cell with vacuum) on 16 vCPUs, summing to 10 min.", "r²SCAN single point, 2 runs: 5 s (40 atoms, 500 k-points) and 7 s (80 atoms, 50 k-points, cell with vacuum) on one H100 GPU.", "r²SCAN single point, 2 runs: 3.0 min (20 atoms, 912 k-points) and 12 min (40 atoms, 114 k-points, cell with vacuum) on 4 vCPUs (Intel Xeon Platinum 8259CL).", "r²SCAN single point (20 atoms, 798 k-points): 7.5 min on 4 vCPUs (AMD EPYC 7571).", "Together these used 8.2 vCPU-hours and 20 s of an H100.", "These runs were for 6 cuts of its faces together."]}}